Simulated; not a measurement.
{"formula": "Na2NpTiS4", "space_group": "P2/m", "property": "band gap", "method": {"name": "HSE06, without phonons or spin–orbit coupling", "program": "dft", "known_error": "We have no test on such magnets, and in our tests on four magnetic dioxides of actinides HSE06 missed the measured gap by 0.3 eV on average."}, "notes": ["Whether the gap is direct is judged in the zone of the magnetic cell, which is twice as large as the crystal's primitive cell and folds its bands.", "HSE06 can hold up moments and open a false gap in a compound that is really a metal, as many with one d electron or a mixed valence are.", "HSE06 with spin–orbit coupling isn't set up here for magnets.", "Spin–orbit coupling, which is left out, splits a partly filled f shell, and may change this gap markedly.", "The remaining notes are on the crystal's structure and ground state.", "A partly filled 5f shell has several states in r²SCAN, and a calculation can end in one that is up to 0.1 eV per atom above the lowest, with another gap and another ranking of the magnetic orders.", "The ground state's moments on neptunium are the spins alone, without the orbital moments that spin–orbit coupling brings. The real moments on neptunium, and their order, may be quite different, or they may vanish.", "r²SCAN puts the filled 5f levels of neptunium too high and the empty ones too low, so the real gap may be much wider than r²SCAN's.", "The ground state's two gaps alone don't show whether spin–orbit coupling has inverted the bands.", "r²SCAN can choose the wrong magnetic order, or give one to a crystal that really has none."], "caution": "Some of these results are doubtful; see the notes after them.", "values": {"band_gap_eV": 0.61, "gap_type": "indirect", "least_direct_gap_eV": 1.03, "band_gap_with_spin_orbit_eV": null}, "structure": {"cell": {"a": 6.569, "b": 3.868, "c": 6.998, "beta": 108.54}, "sites": [["Na", "1a", 0, 0, 0], ["Na", "1e", 0.5, 0.5, 0], ["Np", "1f", 0, 0.5, 0.5], ["Ti", "1g", 0.5, 0, 0.5], ["S", "2m", 0.2569, 0, 0.7304], ["S", "2n", 0.2785, 0.5, 0.2865]], "relaxed_in": "r²SCAN", "starting_structure": "a calculated one from the Alexandria database"}, "ground_state": {"method": "r²SCAN", "program": "dft", "energy_above_hull_meV_per_atom": 45, "band_gap_eV": 0.18, "band_gap_with_spin_orbit_eV": 0.26, "magnetic_order": "antiferromagnetic", "kind_of_order_is_decided_in_this_method": false}, "notes_on_the_results": {"notes": ["HSE06's state is the lower of two that were found with the d or f orbitals filled differently, by 9 meV per atom.", "The remaining notes are on the crystal's structure and ground state.", "The magnetic order is undecided, since the lowest states are too close to rank with confidence.", "The gap depends on the order: in r²SCAN and on the same k-points, another state, with a net moment of 5.0 μB per formula unit, has a gap that is 0.08 eV narrower."]}, "run_times": {"this_property": ["HSE06 single point with band energies, 2 runs (16 atoms, 24 k-points, bands at 10 k-points, spin-polarised): 7.7 to 19 min each on 16 vCPUs (Intel Xeon).", "PBEsol+U single point, 2 runs (16 atoms, 8 k-points, spin-polarised): 11 to 42 s each on 4 vCPUs (Intel Xeon).", "PBEsol+U search for the lowest filling of the orbitals (16 atoms, 8 k-points, spin-polarised, light settings): 2.4 min on 4 vCPUs (Intel Xeon).", "Together these used 7.3 vCPU-hours."]}}